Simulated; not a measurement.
{"formula": "In2Se3", "space_group": "R-3c", "property": "Bader charges", "method": {"name": "r²SCAN+rVV10, with Bader's analysis of the density", "program": "our DFT code", "known_error": "In our tests on over 100 crystals, our DFT code's and VASP's mean charges of an element differed by 0.01 e in the median, and by about 0.3 e at most, in perchlorates, where our DFT code's match a calculation with all the electrons."}, "notes": ["A Bader charge is not an oxidation state: in a salt it's usually smaller, and in an alloy it also counts how the atoms share the space.", "Our own script averages the atoms' charges, and gives any maximum of the density on a bond between two like atoms of a non-metal or metalloid to those atoms.", "Electrons between the atoms, as in an electride, count as an atom's unless the density has a maximum there."], "caution": "The crystal's structure or ground state is in some doubt; see the notes after the results.", "structure": {"cell": {"a": 6.906, "c": 18.523}, "sites": [["In", "12c", 0, 0, 0.1454], ["Se", "18e", 0.2989, 0, 0.25]], "relaxed_in": "r²SCAN+rVV10", "starting_structure": "a calculated one from the Open Quantum Materials Database"}, "values": {"mean_charges_e": {"In": 1.25, "Se": -0.83}, "mean_basin_volumes_Å3": {"In": 17.4, "Se": 30.9}}, "ground_state": {"method": "r²SCAN+rVV10", "program": "our DFT code", "energy_above_hull_meV_per_atom": 23, "magnetic_order": "none"}, "notes_on_the_results": {"notes": ["The remaining notes are on the crystal's structure and ground state.", "The crystal lies 23 meV per atom above another structure of this formula, one built by analogy with a form of In₂S₃, in space group I4_1/amd.", "Another structure of this formula, a measured one (COD 2106380) in space group P6_1, lies 18 meV per atom below the crystal.", "The ground state's bands, in r²SCAN+rVV10, touch or overlap only slightly, and that functional can close a real gap."]}, "run_times": {"this_property": ["Our DFT code, r²SCAN+rVV10 single point with Bader charges (10 atoms, 7×7×7 k-mesh): 32 s on 4 vCPUs (AMD EPYC)."]}}